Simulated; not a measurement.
{"formula": "AgMnO2", "space_group": "C2/m", "property": "altermagnetism and spin splitting", "method": {"name": "r²SCAN+U (U = 1.7 eV on Mn)", "program": "dft", "known_error": "Its classing of a given order agreed with a second analysis for all 137 antiferromagnets in our tests, so it is as sure as the calculated order and structure."}, "notes": ["The remaining notes are on the crystal's structure and ground state.", "In our tests on oxides, the gap in r²SCAN with a U missed measured ones by 0.5 eV on average, and was about as often too wide as too narrow.", "r²SCAN+U can choose the wrong magnetic order, or give one to a crystal that really has none."], "caution": "The crystal's structure or ground state is in some doubt; see the notes after the results.", "values": {"is_altermagnet": false, "largest_spin_moment_within_a_sphere_μB": 3.35}, "structure": {"cell": {"a": 5.595, "b": 2.901, "c": 6.348, "beta": 101.94}, "sites": [["Ag", "2a", 0, 0, 0], ["Mn", "2d", 0, 0.5, 0.5], ["O", "4i", 0.099, 0, 0.3353]], "relaxed_in": "r²SCAN+U (U = 1.7 eV on Mn)", "starting_structure": "a calculated one from the Materials Cloud three-dimensional crystals database, as copied in the data set Massive Atomic Diversity"}, "ground_state": {"method": "r²SCAN+U", "program": "dft", "energy_above_hull_meV_per_atom": 0, "magnetic_order": "antiferromagnetic"}, "notes_on_the_results": {"notes": ["In the calculated order, spins are opposed in all of the Mn–Mn pairs at 2.90 Å and in half at 3.15 Å. The real crystal's pattern can be another.", "It isn't an altermagnet, since a translation takes one spin's atoms to the other's, which makes the two spins' bands the same at every k-point. None of the orders that were searched is one.", "The remaining notes are on the crystal's structure and ground state.", "In its magnetic order, a distortion strains the crystal by up to 0.3%, which is averaged out in the structure that is given."]}}